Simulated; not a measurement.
{"material": "amorphous Sb₂₉As₁₈Te₅₃", "family": "selector and phase-change alloys", "design": {"base": "Te", "second": "Sb", "second_percent": 29, "third": "As", "third_percent": 18, "fourth": null, "fourth_percent": 0}, "nominal_atomic_percent": {"As": 18.0, "Sb": 29.0, "Te": 53.0}, "method": "One cell of this glass, which learned potentials quenched from the melt and DFT then relaxed. One cell's values scatter about the glass's. The melts were cooled under a load, which was chosen to bring six trial glasses near their measured densities. So fast a quench leaves more disorder than a real glass has, and the composition may really crystallise or unmix. VASP then calculated the cells in r²SCAN+rVV10 at one k-point, without spin. A cell counts as relaxed if no force is over 0.15 eV/Å. A learned potential proposes how the ions follow a strain or a field, and directions in which it slides are pinned. That can leave one cell's modulus a fifth too high. The moduli are Voigt's averages, an upper bound. Neighbours are counted within 0.4 Å of the sum of their covalent radii but not across four-membered rings, and their means are over the atoms. The mean bond length averages each kind of bond's median. The formation energy is from the elements' crystals and molecules, whose runs had their own cutoff and k-meshes, with no correction. The electrons' responses are plain r²SCAN's. The spectrum is of independent electrons on a finer mesh, with the empty bands raised by HSE06's shift. Tauc's line is fitted where α is 100,000 to 400,000 per cm. The index is at 1550 nm, from that spectrum alone. The index leaves out the defects' absorption, below the Tauc gap or under 0.25 eV in r²SCAN. A nearly gapless cell's index can be a fifth from the others'.", "check_against_measurements": {"summary": "Against measurements on chalcogenide films and glasses, this method's mean error, and its root-mean-square error in a change, were: density 3% low and 4% (32 cases, and 1 with no value); Young's modulus 14% low and 20% (32 cases); index 7% high and 11% (18 cases); dielectric constant κ 4% high and 24% (8 cases, and 2 with no value); Tauc gap 22% low and 29% (27 cases). Over amorphous materials of all sorts, they were 1% high and 2% for 50 bond lengths, and 1% high and 13% for 53 coordination numbers. Between like materials the Tauc gap did no better than predicting no change. There were too few cases to judge dielectric constant κ. No formation energy or thermal conductivity was compared.", "properties": {"density": {"bar": "met", "least_change_taken_as_resolved": "10%"}, "Young's modulus": {"bar": "missed, with an error in a change of 20%, against a bar of 13% and 44% for predicting no change", "least_change_taken_as_resolved": "22%"}, "refractive index": {"bar": "missed, with an error in a change of 11%, against a bar of 3.5% and 22% for predicting no change", "least_change_taken_as_resolved": "13%"}, "mean bond length": {"bar": "missed, with an error in a change of 2.7% among films, against a bar of 2% and 22% for predicting no change", "least_change_taken_as_resolved": "4%"}, "mean coordination number": {"bar": "missed, with an error in a change of 13% (15% among films), against a bar of 10% and 69% for predicting no change", "least_change_taken_as_resolved": "17%"}}, "failed": {"Tauc gap, between like materials": "an error in a change of 29%, against a bar of 9% and 24% for predicting no change"}}, "atoms_in_the_cell": {"As": 18, "Sb": 30, "Te": 54}, "density_g_per_cm3": 5.815, "youngs_modulus_gpa": 24.627, "mean_coordination": 2.647, "mean_bond_length_angstrom": 2.815, "formation_energy_ev_per_atom": 0.039, "bulk_modulus_gpa": 20.746, "shear_modulus_gpa": 9.456, "failures": [], "structure_from_the_learned_potential": {"cubic_cell_side_angstrom": 14.837, "positions_angstrom": {"As": [[1.907, 10.356, 4.636], [11.657, 1.022, 1.274], [3.115, 4.049, 6.843], [0.859, 3.347, 5.955], [9.825, 0.858, 14.448], [9.361, 9.352, 8.345], [6.985, 3.531, 0.387], [7.345, 2.291, 13.112], [2.23, 12.115, 2.902], [2.178, 2.62, 10.164], [4.46, 11.142, 2.158], [12.43, 6.229, 3.148], [11.495, 3.903, 6.498], [14.799, 2.107, 9.202], [0.808, 1.096, 7.141], [10.743, 3.23, 1.983], [8.666, 2.083, 1.416], [8.959, 6.88, 8.351]], "Sb": [[0.234, 1.23, 2.186], [11.58, 4.5, 14.606], [4.756, 13.607, 13.689], [13.173, 0.374, 6.373], [1.215, 10.491, 9.749], [0.906, 13.161, 13.495], [6.826, 13.011, 5.106], [9.427, 14.535, 8.044], [3.491, 6.404, 5.569], [7.062, 4.199, 7.755], [12.823, 12.578, 1.818], [13.208, 13.809, 10.505], [5.566, 2.297, 6.104], [0.903, 2.922, 12.516], [2.032, 4.896, 2.381], [10.325, 9.357, 0.649], [9.177, 6.975, 5.583], [3.523, 11.377, 6.508], [14.338, 10.972, 5.816], [8.894, 13.022, 0.518], [6.471, 9.934, 13.521], [4.049, 8.757, 3.369], [3.402, 6.957, 11.576], [0.294, 6.292, 13.92], [8.246, 10.965, 10.299], [6.862, 6.684, 10.918], [14.069, 8.403, 2.424], [5.942, 14.73, 10.085], [2.287, 5.075, 9.155], [11.842, 8.075, 11.108]], "Te": [[9.954, 6.829, 2.359], [3.68, 12.265, 10.753], [5.642, 9.758, 10.577], [14.78, 8.51, 7.917], [2.321, 2.076, 3.891], [14.455, 3.81, 0.949], [4.196, 0.794, 8.07], [1.292, 8.566, 12.386], [12.107, 7.03, 5.625], [6.914, 12.64, 7.976], [9.23, 8.813, 12.09], [5.964, 14.238, 1.434], [10.516, 14.194, 2.971], [11.398, 1.944, 8.391], [2.192, 0.253, 0.342], [1.856, 14.398, 11.039], [6.121, 6.783, 6.851], [13.841, 4.868, 11.698], [11.642, 10.288, 3.045], [10.38, 13.666, 10.725], [6.295, 7.232, 2.395], [5.197, 4.434, 10.059], [9.37, 10.406, 5.926], [13.507, 0.032, 13.153], [0.625, 6.08, 4.526], [13.905, 11.214, 11.519], [8.035, 1.699, 9.631], [7.958, 0.844, 5.393], [0.55, 11.043, 1.072], [13.068, 8.351, 14.584], [14.296, 4.519, 8.177], [7.369, 12.868, 12.747], [11.121, 2.432, 12.752], [9.064, 5.846, 14.271], [5.151, 2.052, 1.652], [0.647, 12.58, 7.833], [8.493, 4.475, 11.806], [2.024, 7.583, 1.248], [3.844, 10.687, 14.485], [12.722, 2.52, 4.592], [11.817, 9.996, 9.053], [11.218, 12.418, 6.436], [11.192, 11.872, 14.095], [5.662, 7.017, 13.554], [9.05, 4.133, 5.288], [14.473, 13.519, 4.234], [2.754, 8.308, 7.791], [4.122, 13.755, 4.924], [11.138, 5.921, 9.43], [2.901, 4.769, 13.416], [5.01, 4.94, 3.309], [5.748, 9.915, 5.433], [4.915, 1.577, 12.436], [7.759, 10.511, 1.63]]}}, "structure_relaxed_by_dft": {"cubic_cell_side_angstrom": 15.031, "positions_angstrom": {"As": [[1.95, 10.469, 4.617], [11.817, 1.101, 1.321], [3.164, 4.022, 6.867], [0.919, 3.305, 5.963], [10.02, 0.906, 14.637], [9.581, 9.588, 8.396], [7.123, 3.628, 0.493], [7.42, 2.369, 13.412], [2.285, 12.256, 2.915], [2.042, 2.515, 10.299], [4.497, 11.193, 2.152], [12.615, 6.34, 3.145], [11.61, 3.898, 6.543], [14.862, 2.089, 9.223], [0.829, 1.094, 7.2], [10.885, 3.306, 2.045], [8.834, 2.123, 1.42], [9.078, 7.136, 8.362]], "Sb": [[0.231, 1.189, 2.398], [11.774, 4.561, 14.851], [4.878, 14.021, 14.094], [13.408, 0.356, 6.31], [1.272, 10.69, 9.837], [0.972, 13.309, 13.835], [6.898, 13.148, 5.318], [9.539, 14.684, 8.161], [3.564, 6.467, 5.676], [7.18, 4.236, 7.985], [12.891, 12.779, 1.732], [13.498, 14.066, 10.727], [5.733, 2.375, 6.242], [0.756, 2.931, 12.672], [2.092, 4.99, 2.424], [10.43, 9.511, 0.72], [9.396, 7.058, 5.587], [3.608, 11.457, 6.507], [14.641, 10.853, 5.935], [8.946, 13.197, 0.472], [6.408, 10.1, 13.641], [4.122, 8.777, 3.333], [3.359, 6.971, 11.699], [0.274, 6.394, 14.14], [8.348, 11.04, 10.39], [6.787, 6.6, 11.11], [14.258, 8.467, 2.488], [5.899, 14.964, 10.251], [2.359, 4.956, 9.213], [11.831, 8.195, 11.272]], "Te": [[10.116, 6.953, 2.344], [3.514, 12.311, 10.764], [5.736, 9.824, 10.732], [0.064, 8.508, 7.598], [2.421, 2.038, 3.944], [14.729, 4.053, 0.976], [4.178, 1.13, 8.285], [1.319, 8.654, 12.464], [12.254, 7.048, 5.67], [6.867, 12.815, 8.165], [9.2, 8.888, 12.218], [6.07, 14.559, 1.541], [10.639, 14.37, 2.938], [11.469, 1.924, 8.34], [2.147, 0.341, 0.437], [2.209, 14.693, 11.428], [6.129, 6.757, 7.107], [14.03, 4.957, 11.848], [11.862, 10.477, 3.048], [10.706, 14.012, 10.842], [6.383, 7.336, 2.331], [5.224, 4.245, 10.192], [9.598, 10.657, 6.016], [13.735, 14.974, 13.465], [0.659, 6.165, 4.582], [14.216, 11.449, 11.666], [8.104, 1.592, 9.935], [8.035, 0.802, 5.485], [0.543, 11.201, 1.095], [13.262, 8.423, 14.809], [14.524, 4.528, 8.233], [7.308, 12.975, 12.9], [11.339, 2.487, 12.984], [9.273, 5.939, 14.399], [5.231, 2.24, 1.744], [0.618, 12.676, 7.839], [8.573, 4.465, 12.045], [2.014, 7.633, 1.201], [3.804, 10.869, 14.647], [12.931, 2.589, 4.613], [11.925, 10.286, 9.37], [11.4, 12.722, 6.544], [11.249, 12.03, 14.254], [5.594, 7.047, 13.685], [9.181, 4.212, 5.381], [14.701, 13.865, 4.11], [2.813, 8.341, 7.868], [4.183, 13.883, 5.049], [11.241, 6.122, 9.47], [2.806, 4.767, 13.519], [5.292, 4.985, 3.377], [5.799, 10.003, 5.366], [4.992, 1.663, 12.656], [7.948, 10.727, 1.649]]}}, "run_times": ["melt and quench on a learned NEP in LAMMPS, and an anneal on PET-MAD-S 1.6, 6 runs (98 to 102 atoms): 1,042 to 1,335 s each on 4 vCPUs (AMD EPYC).", "r²SCAN+rVV10 relaxation in VASP, 6 runs (98 to 102 atoms): 845 to 1,546 s each on 16 vCPUs (AMD EPYC).", "r²SCAN response to a field in VASP (98 atoms): 10,565 s on 16 vCPUs (AMD EPYC).", "r²SCAN+rVV10 elastic constants in VASP, 6 runs (98 to 102 atoms): 747 to 1,392 s each on 16 vCPUs (AMD EPYC, Intel Xeon).", "HSE06 levels in VASP, 4 runs (98 to 102 atoms): 225 to 531 s each on 16 vCPUs (AMD EPYC).", "r²SCAN optical spectrum in VASP, 4 runs (98 to 102 atoms): 601 to 1,194 s each on 16 vCPUs (AMD EPYC).", "r²SCAN response to a field in VASP, with no result, 3 runs: 106 to 293 s each on 16 vCPUs (AMD EPYC)."]}